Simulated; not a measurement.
{"material": "amorphous Zn₆₇Al₃₃ oxide", "nominal_atomic_percent": {"Al": 15.24, "O": 53.81, "Zn": 30.95}, "how_its_cells_were_made": "The learned potential PET-MAD-S 1.6 cooled 6 melts of about 102 atoms (starting temperature 3200 to 3400 K) at 69 to 75 K/ps, with its pressure corrected to DFT's, to 45% of their starting temperature, and then to 300 K in a few ps. VASP, in r²SCAN+rVV10 without spin, then relaxed each glass's atoms and volume at 0 K. Springs kept the hot anions from pairing. So fast a quench leaves more disorder than a real glass has, and the composition may really crystallise or unmix.", "cell": "Number 3 of 6. One cell's values scatter about the glass's.", "atoms_in_the_cell": {"Al": 16, "O": 56, "Zn": 32}, "structure": {"method": "A learned potential's quench, last relaxed in r²SCAN+rVV10 by our DFT code.", "cubic_cell_side_angstrom": 10.736, "positions_angstrom": {"Al": [[10.18, 5.69, 7.04], [3.99, 2.36, 4.79], [9.09, 0.44, 6.26], [6.89, 2.14, 5.0], [0.84, 7.17, 1.28], [10.59, 3.02, 2.66], [9.05, 4.18, 9.5], [4.01, 5.7, 7.88], [6.87, 2.2, 10.62], [1.39, 4.04, 8.82], [5.18, 7.77, 9.82], [8.51, 7.06, 10.6], [9.67, 3.4, 5.38], [7.85, 8.87, 8.51], [8.9, 8.03, 2.73], [2.94, 6.81, 4.91]], "O": [[3.93, 3.88, 0.93], [9.01, 9.68, 2.17], [1.63, 0.14, 6.78], [9.98, 1.96, 6.37], [4.7, 9.45, 10.27], [1.71, 5.7, 4.31], [6.42, 5.93, 5.75], [8.24, 5.29, 10.56], [7.46, 1.04, 6.23], [2.2, 2.48, 9.12], [5.46, 4.76, 8.18], [6.99, 3.06, 1.39], [10.44, 6.9, 10.68], [3.75, 0.75, 4.07], [6.88, 10.33, 8.55], [5.37, 8.98, 2.35], [5.48, 9.34, 5.44], [9.56, 10.02, 5.07], [9.68, 5.23, 5.42], [8.83, 5.1, 8.0], [8.29, 7.5, 4.29], [5.44, 2.87, 5.68], [9.68, 1.57, 2.35], [2.04, 5.9, 1.44], [6.46, 1.19, 3.59], [4.63, 1.03, 7.51], [5.35, 2.08, 9.8], [7.87, 7.35, 1.48], [4.23, 7.4, 8.36], [1.67, 9.08, 9.02], [3.52, 5.67, 6.19], [10.63, 7.36, 7.21], [10.42, 0.62, 10.01], [2.71, 0.76, 0.59], [1.24, 0.25, 3.83], [8.09, 2.66, 9.44], [2.71, 5.2, 9.0], [4.18, 6.84, 3.67], [1.38, 2.76, 1.82], [0.35, 3.15, 4.35], [6.52, 5.3, 2.93], [6.9, 7.53, 9.48], [2.64, 2.61, 5.89], [7.83, 7.92, 7.05], [9.34, 10.28, 7.75], [7.35, 0.54, 0.46], [10.72, 3.77, 9.84], [4.73, 6.88, 0.54], [10.55, 7.41, 2.69], [2.57, 8.33, 5.68], [0.74, 4.5, 7.25], [9.76, 4.54, 2.48], [9.03, 8.71, 9.83], [1.98, 8.54, 1.28], [8.09, 3.34, 4.66], [3.99, 3.72, 3.65]], "Zn": [[7.04, 5.92, 7.65], [5.39, 3.84, 2.16], [6.1, 9.95, 0.95], [5.13, 0.22, 9.2], [2.36, 0.99, 2.45], [9.41, 8.28, 5.89], [6.02, 7.05, 2.21], [1.9, 4.36, 5.67], [10.65, 5.77, 3.7], [8.63, 0.91, 8.94], [2.51, 10.1, 5.04], [8.04, 4.77, 1.68], [5.03, 5.13, 4.69], [7.83, 1.42, 2.32], [6.59, 7.85, 5.43], [0.81, 2.02, 0.01], [3.53, 7.72, 2.05], [7.83, 5.43, 4.5], [2.71, 8.45, 7.55], [0.1, 7.88, 9.09], [2.77, 1.48, 7.56], [0.97, 1.5, 5.39], [6.03, 10.55, 6.74], [10.19, 10.62, 3.33], [3.58, 2.36, 10.6], [5.37, 10.3, 3.79], [9.35, 10.22, 0.41], [5.36, 2.89, 7.76], [2.64, 9.7, 10.65], [3.39, 5.52, 0.06], [2.52, 4.32, 2.42], [0.49, 10.54, 8.34]]}}, "density": {"method": "The volume that VASP's r²SCAN+rVV10 gave after the learned potential's quench.", "known_error": "It was 4% from the measured density (root mean square) in 45 oxide glasses and dense films.", "g_per_cm3": 4.59}, "thermal_conductivity": {"method": "Calculated by the harmonic theory of Allen and Feldman, in r²SCAN+rVV10 without spin, by our plane-wave PAW DFT code. That relaxed the cell's atoms again at its volume, to 0.003 eV/Å, and found its force constants by perturbation theory, at 500 eV and Γ. They were interpolated to 4×4×4 wavevectors, with the long-ranged forces of the Born charges. A mode's diffusivity sums its couplings to the others by the heat flux, and we gave that sum's delta function a Gaussian's standard deviation of 1.1 meV, which is four spacings of the lower half of the modes. The modes have Bose–Einstein statistics, and the structure is frozen at every temperature. Anharmonicity, the long free paths of sound waves, any electrons' heat and a film's interfaces are left out.", "known_error": "It usually reads low, and it failed its check on films. For about 55 bulk oxide glasses at room temperature, it gave a median 0.8 of the measured value, and 0.65 to 1.1 for eight in ten. About a quarter of those were measured as diffusivities, which we multiplied by our own heat capacities. For 19 oxide and nitride films the median was 0.8 too, but that range was 0.5 to 1.6, and it predicted the changes between one laboratory's films no better than assuming none. In–Zn and In–Ga–Zn oxides read 0.45 to 0.75, and no oxide of Hf or Zr could be checked. Other temperatures are nearly unchecked, and the cold values can be much lower still, as Si₃N₄'s was at 100 K.", "at_300_k_w_per_m_k": 0.78, "along_x_y_and_z_at_300_k_w_per_m_k": [0.763, 0.786, 0.791], "by_temperature_w_per_m_k": {"100 K": 0.438, "150 K": 0.576, "200 K": 0.669, "250 K": 0.734, "300 K": 0.78, "400 K": 0.838, "500 K": 0.871, "600 K": 0.89}}, "dielectric_response": {"method": "Perturbation theory in r²SCAN+rVV10 by our DFT code, on a shifted 2×2×2 mesh, with the ions' part from the harmonic modes at Γ. One soft mode can dominate that part in a cell.", "known_error": "These weren't themselves checked against measurements. In 356 oxide cells both constants were a median 2% above those of a method in VASP, whose static constant erred by about 25% against measured oxides. That one was 1.6 to 1.8 times too high for five of nine films with much La or Zr, and only 0.4 to 0.6 of the four highest measured constants, those of Nb₂O₅, SrTa₂O₆, LaLuO₃ and a bismuth borate.", "electronic_dielectric_constant": 3.48, "static_dielectric_constant": 11.1, "mean_born_charges_e": {"Al": 2.64, "O": -1.93, "Zn": 2.06}}, "run_times": ["r²SCAN+rVV10 relaxation, perturbation theory with a field and Allen–Feldman sums in our DFT code (104 atoms): 519 s on 16 vCPUs (AMD EPYC)."]}